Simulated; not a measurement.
{"formula": "SrMnAl3", "space_group": "Pm-3m", "property": "magnetic ordering temperature, exchange couplings and magnons", "method": {"name": "r²SCAN linear response, with a classical Monte Carlo", "program": "The DFT code and UppASD 6.0.2"}, "notes": ["The spins are turned slightly, with all the electrons free to relax, and the energy is mapped on E = −Σ J e·e over pairs of unit vectors, so a positive J favours parallel spins.", "The response is on a k-mesh of 125 points, with 112 empty bands and a smearing of 0.05 eV.", "The Curie–Weiss temperature is much rougher than an ordering temperature, and can have the wrong sign where couplings compete.", "A coupling's neighbours are the number of such pairs that an atom of its first site has, on average.", "The remaining notes are on the crystal's structure and ground state.", "r²SCAN can give a metal moments that are too large, or that the real one lacks, and can choose the wrong order."], "caution": "Some of these results are doubtful; see the notes after them.", "values": {"neel_temperature_K": 980, "mean_field_temperature_K": 1320, "curie_weiss_temperature_K": -1060, "model_keeps_the_order": true, "magnon_bandwidth_meV": 546, "fastest_magnon_speed_km_per_s": 220, "mean_spins_with_what_they_induce_μB": {"Mn": 1.28}, "chief_couplings": [{"pair": "Mn–Mn", "distance_Å": 4.73, "neighbours": 6, "spins": "opposed", "J_meV": -52.4}, {"pair": "Mn–Mn", "distance_Å": 6.68, "neighbours": 12, "spins": "parallel", "J_meV": 2.6}, {"pair": "Mn–Mn", "distance_Å": 8.18, "neighbours": 8, "spins": "opposed", "J_meV": 1.4}]}, "structure": {"cell": {"a": 4.726}, "sites": [["Sr", "1a", 0, 0, 0], ["Mn", "1b", 0.5, 0.5, 0.5], ["Al", "3c", 0, 0.5, 0.5]], "relaxed_in": "r²SCAN", "starting_structure": "a calculated one from the Alexandria database"}, "ground_state": {"method": "r²SCAN", "program": "dft", "energy_above_hull_meV_per_atom": 139, "magnetic_order": "antiferromagnetic"}, "notes_on_the_results": {"notes": ["With all its spins parallel, the crystal lies 146 meV per spin above this order in r²SCAN, which is far less than in the model. So its spins don't follow the model, and none of these values can be relied on.", "In this calculation it is a metal.", "All of one atom's couplings add up to: Mn +340 meV. In such a sum each counts as positive where it favours this order. The model fades them out between 7 and 14 Å, and each sum is of the faded ones, though the chief couplings are given whole. In the model, parallel spins lie 308 meV per spin above this order, with the structure held.", "In the model this order is stable against every small turn, so no spiral, canting or other order lies lower.", "The magnons are from linear spin-wave theory without anisotropy. The higher magnons would be broadened by the electrons' spin flips."]}, "run_times": {"this_property": ["r²SCAN single point (10 atoms, 4×4×4 k-mesh, spin-polarised, light settings): 5 s on 4 vCPUs (AMD EPYC).", "r²SCAN single point with exchange couplings (10 atoms, 5×5×5 k-mesh, spin-polarised): 92 s on 4 vCPUs (AMD EPYC).", "UppASD, classical Heisenberg Monte Carlo temperature scan with the model's ground state and spin waves (2 spins and 92 couplings per cell, supercells of some thousands of spins): 25 s on 16 vCPUs (AMD EPYC).", "Together these used 13 vCPU-minutes."]}}